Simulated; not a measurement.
{"formula": "CsTlMnCl4", "space_group": "P2_1/m", "property": "orbital make-up of the electronic states", "method": {"name": "r²SCAN+U+rVV10 (U = 1.7 eV on Mn), with Löwdin's projections of the states", "program": "our DFT code", "known_error": "In our tests on eleven compounds of Cr to Ni, VASP's U, which acts on other orbitals than our DFT code's, gave the d states 1 to 9 points more of the valence edge, in one made the lowest empty state another band's, and moved the d states' centre up by up to 0.4 eV and the anion's p down by up to 0.6 in the five where those were compared, while another choice of orbitals often changes a share by 10 to 60% of itself."}, "notes": ["Our DFT code projects the states on free atoms' orbitals, made orthogonal by Löwdin's method, and our own script averages over energy, so counts and shares are approximate.", "A shell's centre is the mean energy of the middle 80% of its filled states, over all its element's atoms, and its marks are the means around their 10% and 90% points. Its count includes its share of the bonds, so a formally empty shell has one too.", "Energies are from the valence-band top, and states are counted down to −12 eV, or −17 for Cs 5p, Tl 6s, Tl 6p and Cl 3p. A shell may have gaps between its marks, so its centre is a mean and needn't be a level. Weight in a distant band can pull a mark far out, and the centre too.", "The U lowers the filled states of the shell that it acts on and raises the empty ones, so these figures depend on its size.", "The shares of the highest filled and the lowest empty state are means over any states that are degenerate with them. Those within 0.3 eV can differ, since a flatter band nearby can outweigh that state.", "The rest of the states lies in shells that aren't named, such as most elements' outer s, or in no orbital, as between the atoms. Most metals' empty p shells aren't projected on, so their neighbours' counts and shares take in part of that weight.", "The empty d shell of Cs isn't projected on, so the other atoms' shares take in part of that weight.", "These states are calculated without spin–orbit coupling, which would split Cs 5p and Tl 6p.", "The remaining notes are on the crystal's structure and ground state.", "In our tests on five chlorides and bromides, the gap in r²SCAN with a U was up to 1.5 eV too narrow.", "With spin–orbit coupling a gap in r²SCAN+U+rVV10 is usually too narrow, so it needn't be nearer the real one than the gap without.", "r²SCAN+U+rVV10 can choose the wrong magnetic order, or give one to a crystal that really has none."], "values": {"filled_shells": {"Cs 5p": {"electrons_per_atom": 6.0, "centre_eV": -6.69, "lower_mark_eV": -6.8, "upper_mark_eV": -6.4}, "Tl 6s": {"electrons_per_atom": 1.9, "centre_eV": -3.27, "lower_mark_eV": -4.7, "upper_mark_eV": -0.6}, "Tl 6p": {"electrons_per_atom": 0.8, "centre_eV": null, "lower_mark_eV": null, "upper_mark_eV": -1.5}, "Mn 3d": {"electrons_per_atom": 5.2, "centre_eV": -2.48, "lower_mark_eV": -3.7, "upper_mark_eV": -0.4}, "Cl 3p": {"electrons_per_atom": 5.6, "centre_eV": -1.94, "lower_mark_eV": -3.5, "upper_mark_eV": -0.7}}, "shares_within_0.3_eV_of_the_valence_band_top_percent": {"Cl 3p": 66, "Mn 3d": 28, "Tl 6s": 4, "the rest": 2}, "shares_within_0.3_eV_of_the_conduction_band_bottom_percent": {"Tl 6p": 78, "Cl 3p": 10, "Mn 3d": 3, "the rest": 9}, "shares_of_the_highest_filled_state_percent": {"Cl 3p": 70, "Mn 3d": 28, "the rest": 1}, "shares_of_the_lowest_empty_state_percent": {"Tl 6p": 81, "Cl 3p": 8, "Mn 3d": 1, "the rest": 9}}, "structure": {"cell": {"a": 6.428, "b": 7.179, "c": 10.125, "beta": 113.59}, "sites": [["Cs", "2e", 0.1493, 0.25, 0.4047], ["Tl", "2e", 0.3248, 0.25, 0.984], ["Mn", "2e", 0.6788, 0.25, 0.788], ["Cl", "2e", 0.8804, 0.25, 0.0423], ["Cl", "2e", 0.9081, 0.25, 0.6586], ["Cl", "4f", 0.556, 0.4858, 0.2715]], "relaxed_in": "r²SCAN+U+rVV10 (U = 1.7 eV on Mn)", "starting_structure": "a calculated one from the Alexandria database"}, "ground_state": {"method": "r²SCAN+U+rVV10", "program": "our DFT code", "energy_above_hull_meV_per_atom": 54, "magnetic_order": "antiferromagnetic"}, "notes_on_the_results": {"notes": ["Part of Tl 6p lies far down, among the s bands, which pull its lower mark down to −14.3 eV, and can pull its centre too, which comes out at −4.59 eV, so neither is given as a value.", "The highest energy at which Cs 5p holds most of the states is −6.54 eV, and the next band begins 1.70 eV above that."]}, "run_times": {"this_property": ["Our DFT code, r²SCAN+U+rVV10 single point with density of states (14 atoms, 48 k-points, 432-point k-mesh for the density of states, spin-polarised): 4.5 min on 16 vCPUs (Intel Xeon)."]}}